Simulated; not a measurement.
{"material": "amorphous Al₆₄B₂₁Zr₁₅ oxynitride with 14% N", "nominal_atomic_percent": {"Al": 25.89, "B": 8.5, "N": 8.34, "O": 51.21, "Zr": 6.07}, "how_its_cells_were_made": "The learned potential PET-MAD-S 1.6 cooled 6 melts of about 100 atoms (starting temperature 3500 to 4200 K) at 96 to 120 K/ps, with its pressure corrected to DFT's, to 45% of their starting temperature, and then to 300 K in a few ps. VASP, in r²SCAN+rVV10 without spin, then relaxed each glass's atoms and volume at 0 K. Springs kept the hot anions from pairing. So fast a quench leaves more disorder than a real glass has, and the composition may really crystallise or unmix.", "caution": "Some of these results are doubtful; see the notes after them.", "cell": "Number 6 of 6. One cell's values scatter about the glass's.", "atoms_in_the_cell": {"Al": 26, "B": 9, "N": 9, "O": 51, "Zr": 6}, "structure": {"method": "A learned potential's quench, last relaxed in r²SCAN+rVV10 by our DFT code.", "cubic_cell_side_angstrom": 10.416, "positions_angstrom": {"Al": [[5.57, 4.15, 0.58], [1.58, 0.54, 10.11], [3.97, 8.56, 10.34], [4.49, 1.75, 2.94], [1.3, 5.31, 2.26], [0.85, 5.14, 6.58], [6.62, 9.72, 9.34], [6.46, 1.18, 4.75], [3.29, 5.93, 4.84], [9.4, 3.73, 8.49], [1.84, 8.64, 5.0], [6.72, 9.0, 6.51], [8.42, 6.0, 6.61], [4.82, 0.31, 7.34], [8.91, 4.72, 4.03], [3.78, 2.94, 8.93], [1.57, 3.53, 10.35], [6.81, 2.13, 9.57], [2.3, 6.17, 9.58], [0.29, 2.3, 5.74], [5.73, 4.53, 3.24], [2.56, 10.08, 2.14], [7.54, 2.56, 2.11], [3.97, 7.86, 7.34], [6.11, 5.78, 5.91], [9.01, 0.35, 0.86]], "B": [[8.64, 0.77, 6.3], [2.0, 9.84, 7.34], [4.58, 6.55, 1.66], [5.41, 5.29, 8.11], [2.2, 7.46, 1.49], [7.46, 7.73, 4.36], [9.91, 7.14, 4.69], [2.04, 1.06, 4.44], [10.34, 6.56, 8.51]], "N": [[6.62, 1.14, 2.92], [7.11, 7.41, 5.77], [8.7, 7.29, 3.86], [1.4, 6.48, 0.8], [4.89, 4.99, 4.8], [10.07, 6.25, 5.77], [5.56, 5.68, 1.79], [3.67, 7.51, 1.4], [9.13, 5.79, 8.39]], "O": [[3.29, 7.56, 9.01], [10.39, 3.64, 9.88], [5.69, 8.87, 0.15], [9.15, 1.83, 1.83], [7.48, 3.97, 3.15], [1.57, 3.69, 1.69], [3.92, 1.82, 7.49], [1.56, 8.54, 2.02], [9.89, 1.05, 6.79], [6.09, 0.75, 8.51], [1.09, 9.21, 6.53], [4.97, 2.16, 4.69], [2.13, 1.88, 5.69], [1.44, 0.04, 8.38], [2.37, 2.09, 9.76], [6.57, 8.48, 3.59], [2.9, 4.51, 9.64], [7.35, 0.52, 0.17], [0.08, 3.61, 7.01], [10.1, 0.17, 9.92], [10.13, 3.39, 4.35], [4.71, 4.06, 7.72], [7.91, 8.59, 8.9], [4.78, 6.32, 7.23], [8.03, 2.71, 8.48], [2.66, 1.87, 3.37], [1.21, 0.73, 1.5], [2.48, 10.07, 4.17], [3.11, 7.53, 5.66], [7.97, 1.56, 5.48], [10.04, 5.48, 2.76], [2.4, 4.75, 5.9], [5.77, 10.35, 5.82], [5.5, 8.86, 7.83], [4.94, 3.28, 2.19], [1.15, 5.94, 8.2], [2.89, 9.87, 0.2], [6.81, 5.42, 7.6], [8.66, 9.33, 1.79], [3.34, 9.64, 7.18], [5.61, 5.49, 9.56], [0.49, 7.93, 4.16], [8.47, 6.75, 0.73], [7.75, 4.93, 5.39], [5.13, 2.74, 9.97], [4.33, 0.07, 2.28], [0.03, 7.87, 8.82], [7.18, 3.32, 0.58], [0.56, 1.04, 4.3], [2.46, 5.92, 3.36], [8.26, 9.9, 6.73]], "Zr": [[0.53, 2.26, 2.7], [9.76, 7.57, 2.04], [7.51, 6.6, 9.51], [6.37, 9.75, 2.08], [9.87, 9.64, 8.14], [3.83, 3.23, 5.97]]}}, "density": {"method": "The volume that VASP's r²SCAN+rVV10 gave after the learned potential's quench.", "known_error": "It was 4% from the measured density (root mean square) in 45 oxide glasses and dense films.", "g_per_cm3": 3.36}, "thermal_conductivity": {"method": "Calculated by the harmonic theory of Allen and Feldman, in r²SCAN+rVV10 without spin, by our plane-wave PAW DFT code. That relaxed the cell's atoms again at its volume, to 0.003 eV/Å, and found its force constants by perturbation theory, at 500 eV and Γ. They were interpolated to 4×4×4 wavevectors, with the long-ranged forces of the Born charges. A mode's diffusivity sums its couplings to the others by the heat flux, and we gave that sum's delta function a Gaussian's standard deviation of 1.5 meV, which is four spacings of the lower half of the modes. The modes have Bose–Einstein statistics, and the structure is frozen at every temperature. Anharmonicity, the long free paths of sound waves, any electrons' heat and a film's interfaces are left out.", "known_error": "It usually reads low, and it failed its check on films. For about 55 bulk oxide glasses at room temperature, it gave a median 0.8 of the measured value, and 0.65 to 1.1 for eight in ten. About a quarter of those were measured as diffusivities, which we multiplied by our own heat capacities. For 19 oxide and nitride films the median was 0.8 too, but that range was 0.5 to 1.6, and it predicted the changes between one laboratory's films no better than assuming none. In–Zn and In–Ga–Zn oxides read 0.45 to 0.75, and no oxide of Hf or Zr could be checked. Other temperatures are nearly unchecked, and the cold values can be much lower still, as Si₃N₄'s was at 100 K.", "at_300_k_w_per_m_k": 1.12, "along_x_y_and_z_at_300_k_w_per_m_k": [1.14, 1.1, 1.13], "by_temperature_w_per_m_k": {"100 K": 0.475, "150 K": 0.717, "200 K": 0.896, "250 K": 1.03, "300 K": 1.12, "400 K": 1.25, "500 K": 1.32, "600 K": 1.36}}, "dielectric_response": {"method": "Perturbation theory in r²SCAN+rVV10 by our DFT code, on a shifted 2×2×2 mesh, with the ions' part from the harmonic modes at Γ. One soft mode can dominate that part in a cell.", "known_error": "These weren't themselves checked against measurements. In 356 oxide cells both constants were a median 2% above those of a method in VASP, whose static constant erred by about 25% against measured oxides. That one was 1.6 to 1.8 times too high for five of nine films with much La or Zr, and only 0.4 to 0.6 of the four highest measured constants, those of Nb₂O₅, SrTa₂O₆, LaLuO₃ and a bismuth borate.", "electronic_dielectric_constant": 3.26, "static_dielectric_constant": 9.87, "mean_born_charges_e": {"Al": 2.82, "B": 2.12, "N": -2.23, "O": -1.96, "Zr": 4.61}}, "notes_on_the_results": {"caution": ["In this cell, as last relaxed in r²SCAN+rVV10 by our DFT code, boron has only two neighbours within 2 Å at 1 of 9 sites. The learned potential's fast quench often leaves such atoms, which a real glass needn't have. In r²SCAN+rVV10, cells with them typically have a harmonic mode at 1,800 to 2,100 cm⁻¹, which cells without them lack."]}, "run_times": ["r²SCAN+rVV10 relaxation, perturbation theory with a field and Allen–Feldman sums in our DFT code (101 atoms): 352 s on 16 vCPUs (AMD EPYC)."]}